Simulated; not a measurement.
{"step": "Ni(CH3NC(CH3)NCH2)(Me-amd)* → Ni(Me-amd)* + CH3NC(CH3)NCH2*", "abbreviations": {"Me-amd": "N,N'-dimethylacetamidinate, C4H9N2"}, "face": "Ni₂Al₃(10-11)", "about": "Part of a network of reactions for the thermal atomic layer deposition of Ni2Al3 on itself. The slab was cut from the crystal at rev-vdW-DF2's lattice (a = 4.023, c = 4.895 Å), and is 8.5 Å thick, with its lowest 56% of atoms held and Al outermost. In rev-vdW-DF2 it had the lowest surface energy of 27 endings of 9 low-index faces that aren't polar, each in its smallest cell, at chemical potentials midway between those of the film's equilibria with its two neighbouring solids. In rev-vdW-DF2's tests of this slab with Cl, CO and an adatom, a finer k-mesh than the energies' moved an energy of adsorption by up to 0.01 eV (0.9%), a wider cell (where the site was the same) by 0.01 eV (0.9%), and more held layers by 0.04 eV (2.9%), where the percentages are of those energies' mean size.", "method": "Plane-wave PAW DFT in our DFT code. rev-vdW-DF2 made the structures and vibrations, from starts that learned potentials proposed, and r²SCAN+rVV10, optB88-vdW and RPBE are single points on those structures. optB88-vdW is close kin to rev-vdW-DF2, so their agreement shows little, and RPBE has no dispersion, so it binds large fragments too weakly. A star marks what is adsorbed. Each fragment is alone in its cell on a clean face, where a film that grows is crowded and rough. Energies are electronic, with no zero-point energy unless they say so. The slab is Al96Ni48, with its lowest 80 atoms held, in a cell of 1.93 nm² by 27.5 Å, with a dipole correction. Its k-mesh is 2×2 shifted for structures and 3×3 for energies, which are extrapolated from a Gaussian smearing of 0.2 eV. Each energy had a search for lower electronic states. rev-vdW-DF2's also tested for a magnet, and the other methods have spin only where it found one. Wavenumbers are with the slab held still, so by the reduced mass the stretch of a bond to one of its atoms is too low, by up to about half where that atom is much the lighter. Reactants and products are each at their lowest found, and apart, from runs that aren't among those timed here. Atoms count as bonded within 1.22 times the sum of their covalent radii plus 0.1 Å, and hollows of different stacking aren't told apart.", "search": "The learned potential PET-MAD began 32 scans, and refined the lowest, which it also tried at 24 other places. Another learned potential climbed from 32 copies of the lowest tops. DFT tried 3 of the lowest paths, and a lower one may exist. Moves between sites and conformers are taken to be faster than the step. One calculator jumped between all these structures, which is the likely cause of any warning on its trajectory's energy.", "known_errors": ["Against 15 barriers of small molecules on Ru, Rh, Ir and NiAl, derived from measurements (three are those of functionals that match molecular beams, one of them RPBE), the mean absolute error was 0.41 eV (46% of the mean size) in rev-vdW-DF2, 0.50 (55%) in r²SCAN+rVV10, 0.35 (39%) in optB88-vdW and 0.16 (18%) in RPBE. On average rev-vdW-DF2 put the 7 from the gas 0.56 eV (77%) too low, the 5 splittings on the surface 0.29 eV (31%) too low and the 3 recombinations 0.28 eV (22%) too high. In rev-vdW-DF2, 29 differences between them of over 0.2 eV (0.87 on average) were 58% off, and 86% had the right sign. So rev-vdW-DF2 missed our pass mark (0.2 eV and 25%, with differences under 50% off and 85% right in sign). RPBE met it. Trends between faces are barely tested. No measured case had a halogen, a precursor or a large ligand, or was on Mo or a silicide.", "In all 26 whole reactions that were checked against tabulated enthalpies (of metal halides, carbonyls and RuO₄), all four methods put the way from the gaseous precursor to the film too far uphill, by a mean 1.6 to 1.9 eV a molecule (47% to 57% of the mean size). Their spread doesn't show this error, and how it's shared among the steps is unknown.", "A random 162 steps were searched again on PET-MAD alone, about three times as hard and from another seed. In rev-vdW-DF2 its top was over 0.1 eV lower (about 14% of a typical barrier) in 24, and that much higher in 11. Only 10 of the lower ones were converged saddles that lead to the products, and those were at most 0.5 eV lower.", "As a test of the program alone, VASP made r²SCAN+rVV10 single points on the same structures for 1099 steps of smaller fragments without spin. Its barriers differed from our DFT code's by a mean 0.004 eV (0.6% of their mean size), and by at most 0.03."], "outcome": "The top is a saddle that was converged on DFT's forces, with a negative curvature along its mode. DFT relaxations from its two sides gave the structures before and after it. Those could stop at 0.05 eV/Å, so either may be a shelf and no true minimum.", "top_above_the_reactants_eV": {"rev-vdW-DF2": 0.86, "r²SCAN+rVV10": 0.97, "optB88-vdW": 0.89, "RPBE": 0.57, "range": "0.40 eV, 49% of their mean size (0.11 eV without RPBE)"}, "reaction_energy_eV": {"rev-vdW-DF2": -0.69, "r²SCAN+rVV10": -0.71, "optB88-vdW": -0.68, "RPBE": -1.11, "range": "0.43 eV, 54% of their mean size (0.03 eV without RPBE)", "signs": "agree"}, "rates": {"about": "By transition-state theory, at kT/h over the highest in free energy of the top and the two sides, with no tunnelling, diffusion or count of equivalent paths. Where two fragments meet, a constant is per site, and is to be multiplied by both coverages. The adsorbate's atoms vibrate harmonically on a rigid slab, with imaginary modes and those under 50 cm⁻¹ raised to that, which understates the entropy of what is loosely bound.", "°C": [200, 300, 400], "forward": {"rev-vdW-DF2_zero_point_change_to_the_top_eV": -0.01, "rev-vdW-DF2_prefactor_over_the_top_at_300_°C_per_s": "5.9e+13", "log10_rate_constant_per_s": {"rev-vdW-DF2": [4.7, 6.3, 7.5], "r²SCAN+rVV10": [3.5, 5.3, 6.6], "optB88-vdW": [4.4, 6.1, 7.3], "RPBE": [7.8, 8.9, 9.7], "range": [4.3, 3.6, 3.1], "range_without_RPBE": [1.2, 1.0, 0.9]}}, "backward": {"rev-vdW-DF2_zero_point_change_to_the_top_eV": -0.07, "rev-vdW-DF2_prefactor_over_the_top_at_300_°C_per_s": "8.8e+12", "log10_rate_constant_per_s": {"rev-vdW-DF2": [-2.9, -0.1, 1.9], "r²SCAN+rVV10": [-4.3, -1.3, 0.9], "optB88-vdW": [-3.1, -0.2, 1.8], "RPBE": [-4.3, -1.2, 0.9], "range": [1.4, 1.2, 1.0], "range_without_RPBE": [1.4, 1.2, 1.0]}}}, "in_rev-vdW-DF2": {"apart": {"Ni(CH3NC(CH3)NCH2)(Me-amd)*": "Ni to 4 Al; C to 1 Al (×2); N to 1 Al (×2); N to 2 Al", "Ni(Me-amd)*": "Ni to 4 Al; N to 1 Al (×2)", "CH3NC(CH3)NCH2*": "C to 1 Al; N to 1 Al (×2)"}, "along_the_path": {"before": {"eV_against_the_top_on_the_structures_mesh": -0.7, "parting_Ni1–N11_Å": 2.0, "bonded": "Ni to 4 Al; C to 1 Al; N to 1 Al; N to 2 Al"}, "top": {"eV_against_the_top_on_the_structures_mesh": 0.0, "parting_Ni1–N11_Å": 2.79, "bonded": "Ni to 4 Al; C to 1 Al (×2); N to 1 Al (×2); N to 2 Al"}, "after": {"eV_against_the_top_on_the_structures_mesh": -1.08, "parting_Ni1–N11_Å": 4.39, "bonded": "Ni to 4 Al; C to 1 Al; N to 1 Al (×2); N to 2 Al"}}, "at_the_top": {"bonds_to_the_slab_Å": {"Ni1–Al(s)": [2.33, 2.34, 2.4, 2.46], "C2–Al(s)": [2.02], "N5–Al(s)": [2.0], "C6–Al(s)": [2.5], "N11–Al(s)": [2.12], "N20–Al(s)": [2.07, 2.1]}, "own_bonds_Å": {"C2–N5": 1.44, "N5–C6": 1.33, "C6–C7": 1.5, "C6–N11": 1.34, "N11–C12": 1.44, "C16–N20": 1.49, "N20–C21": 1.43, "C21–C22": 1.5, "Ni1–N26": 1.93, "C21–N26": 1.31, "N26–C27": 1.47}, "bader_charge_e": -3.93, "bader_charges_e": {"Ni1": -1.43, "C2": -0.24, "N5": -1.38, "C6": 0.98, "C7": 0.01, "N11": -1.3, "C12": 0.35, "C16": 0.28, "N20": -1.43, "C21": 0.9, "C22": 0.0, "N26": -1.12, "C27": 0.3}, "work_function_eV": {"clean": 3.88, "with_it": 3.1}, "largest_move_of_a_slab_atom_Å": 0.72, "wavenumbers_cm-1": "73i 66 70 89 96 105 110 122 129 139 145 151 156 175 177 180 194 229 232 246 259 265 271 306 308 349 377 482 531 548 553 557 568 620 624 782 792 917 943 975 997 1003 1034 1052 1067 1068 1084 1092 1103 1112 1129 1138 1195 1228 1341 1344 1373 1374 1382 1399 1409 1410 1420 1420 1426 1426 1431 1437 1438 1447 1469 1500 1524 2848 2866 2892 2901 2914 2918 2926 2936 2947 2959 2967 2967 2977 3002 3026 3038 3048", "structure_Å": "Ni1 0.00 0.00 1.51; C2 -2.14 3.76 2.13; H3 -2.95 4.15 2.78; H4 -1.19 4.21 2.47; N5 -2.07 2.32 2.10; C6 -2.65 1.46 2.93; C7 -3.28 1.82 4.24; H8 -3.10 1.03 4.99; H9 -4.37 1.91 4.11; H10 -2.90 2.78 4.61; N11 -2.63 0.23 2.40; C12 -3.16 -0.92 3.09; H13 -2.99 -1.82 2.46; H14 -4.25 -0.85 3.27; H15 -2.65 -1.12 4.05; C16 3.31 -1.91 2.73; H17 3.55 -2.81 2.15; H18 4.20 -1.67 3.35; H19 2.46 -2.12 3.39; N20 2.98 -0.80 1.80; C21 2.64 0.33 2.60; C22 3.73 1.01 3.39; H23 3.62 0.81 4.47; H24 4.71 0.65 3.06; H25 3.69 2.10 3.25; N26 1.38 0.66 2.69; C27 1.04 1.81 3.54; H28 1.48 2.74 3.13; H29 -0.05 1.94 3.55; H30 1.40 1.67 4.57; Al(s) 0.75 1.45 -0.16; Al(s) -1.10 -1.46 -0.04; Al(s) -2.00 1.05 0.55; Al(s) 1.60 -1.14 0.25; Al(s) -2.44 4.05 0.15; Al(s) 4.25 -0.56 0.18"}}, "notes": ["Whatever has over nine atoms other than H is in a wider cell than the rest. Each energy is taken against its own cell's clean slab."], "run_times": ["a search for a fragment's poses with the learned potential PET-MAD (174 atoms): 1,760 s on 16 vCPUs (AMD EPYC).", "a search for a step's saddles with the learned potential PET-MAD (174 atoms): 1,476 s on 16 vCPUs (AMD EPYC).", "rev-vdW-DF2 search for a saddle and its ends in our DFT code, with the learned potential PET-MAD choosing the steps (174 atoms): 2,091 s on 16 vCPUs (AMD EPYC).", "rev-vdW-DF2 relaxation of a slab in our DFT code (144 atoms): 128 s on 16 vCPUs (Intel Xeon).", "rev-vdW-DF2 single point on a slab in our DFT code, with a search for lower electronic states, 2 runs (144 atoms): 99 to 707 s each on 16 vCPUs (AMD EPYC, Intel Xeon).", "r²SCAN+rVV10 single point on a slab in our DFT code, with a search for lower electronic states, 2 runs (144 to 174 atoms): 380 to 762 s each on 16 vCPUs (Intel Xeon).", "optB88-vdW single point on a slab in our DFT code, with a search for lower electronic states, 2 runs (144 to 174 atoms): 102 to 120 s each on 16 vCPUs (AMD EPYC, Intel Xeon).", "RPBE single point on a slab in our DFT code, with a search for lower electronic states, 2 runs (144 to 174 atoms): 76 to 108 s each on 16 vCPUs (AMD EPYC, Intel Xeon).", "searches for saddles and their ends with a learned potential, and not DFT (174 atoms): 39 s on one shared H100.", "a run of our DFT code that needed more memory (174 atoms): 1,253 s on 16 vCPUs (Intel Xeon).", "rev-vdW-DF2 single point on a slab in our DFT code, with a search for lower electronic states (174 atoms): 572 s on 32 vCPUs (AMD EPYC).", "rev-vdW-DF2 force constants of an adsorbate by finite differences in our DFT code, 5 runs (174 atoms): 1,331 to 1,892 s each on 16 vCPUs (AMD EPYC)."]}